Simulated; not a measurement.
{"formula": "Re2Co21B6", "space_group": "Fm-3m", "property": "optical response and colour of a metal", "method": {"name": "r²SCAN", "program": "dft", "known_error": "In our tests on 21 metals, its reflectance near 633 nm missed the measured one by 4 percentage points in the median, but by 19 to 28 in copper, TiN and AuAl₂, and in an earlier test by 38 in VN."}, "notes": ["The spectrum is that of independent particles, without local fields or spin–orbit coupling. The free electrons' damping isn't calculated, but taken as 0.1 eV. The transitions between bands are smeared by 0.1 eV, and their lifetimes, which would smooth peaks and dips, are left out.", "A reflectance is a flat surface's at normal incidence, and the colour is that of its mirror reflection in daylight. They and ε are means over polarisations. The film is free-standing and has that mean ε, and the sunlight is AM1.5G. The sphere is far smaller than the wavelength, and a value for a range is a mean over photon energy.", "These are the figures of the magnetic order that is given, and can change much with that order. The plasma energy and colour can be far off if the moments are false.", "The lowest plasmon is taken as the first energy at which ε₁ rises through zero with an ε₂ under 2, or under 5 if that zero is sharp. The strongest peak of energy loss can lie far higher. Over 8 eV ε₁ often grazes zero, so the plasmon can be many eV wide, and another zero could have counted. Its energy hasn't been tested against measurement.", "The remaining notes are on the crystal's structure and ground state.", "r²SCAN puts the magnetic metals Cr, Fe and Co too low in energy beside many of their compounds, so one that has been made can seem unstable, most of all where that element is among its competing phases.", "r²SCAN can give a metal moments that are too large, or that the real one lacks, and can choose the wrong order."], "values": {"unscreened_plasma_energy_of_free_electrons_eV": 2.04, "lowest_plasmon_eV": 22.93, "interband_onset_eV": null, "reflectance_percent": {"450 nm": 55, "550 nm": 59, "633 nm": 61, "650 nm": 61}, "permittivity_at_633_nm": {"ε1": -1.4, "ε2": 31}, "interband_ε2": {"0.5 eV": 101, "0.75 eV": 67, "1 eV": 54, "1.25 eV": 47, "1.5 eV": 38, "2 eV": 31, "3 eV": 18, "5 eV": 8.4}, "plasmonic_quality_−ε1/ε2_at_633_nm": 0.05, "colour_CIELAB": {"L*": 82, "a*": 0, "b*": 4, "C*": 4}, "sunlight_absorbed_by_an_opaque_piece_percent": 38, "daylight_through_a_10_nm_film_percent": 16, "absorption_of_a_small_sphere_in_water_um2_per_um3": {"400 to 700 nm": 12, "700 to 1350 nm": 3.5}, "mean_interband_ε2_from_800_to_2500_nm": 58}, "structure": {"cell": {"a": 10.379}, "sites": [["Re", "8c", 0.25, 0.25, 0.25], ["Co", "4a", 0, 0, 0], ["Co", "32f", 0.3815, 0.3815, 0.3815], ["Co", "48h", 0, 0.1711, 0.1711], ["B", "24e", 0.2755, 0, 0]], "relaxed_in": "r²SCAN", "starting_structure": "a measured one from the Crystallography Open Database"}, "ground_state": {"method": "r²SCAN", "program": "dft", "energy_above_hull_meV_per_atom": 34, "magnetic_order": "ferromagnetic"}, "notes_on_the_results": {"notes": ["The mean ε₁ first rises through zero at 0.29 eV, but with an ε₂ of 152 that is too damped to count as a plasmon. The lowest zero that is sharp, or has little loss, is the plasmon at 22.93 eV.", "The mean ε₂ of the transitions between bands is already over 1 at 0.3 eV, the lowest energy that is looked at, so no onset is given. A clear window, in which it stays under 1 just above the plasmon, is looked for only where the plasmon lies under 5 eV.", "The absorption of a small sphere of it in water has no strong, clear peak between 0.5 and 5 eV, but rises to 64 μm² per μm³ by 5 eV. The sphere's plasmon needs ε₁ near −3.5 and a small ε₂."]}, "run_times": {"this_property": ["r²SCAN single point with independent-particle optics (29 atoms, 7×7×7 k-mesh, 426 bands, k·p interpolation between the k-points, spin-polarised): 1.8 min on 16 vCPUs (AMD EPYC)."]}}